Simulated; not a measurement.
{"formula": "Ba5Bi2O2", "space_group": "C2/m", "property": "refractive index and optical absorption", "method": {"name": "r²SCAN+rVV10 by independent particles, moved to HSE06's gap, without excitons, local fields, phonons or spin–orbit coupling", "program": "dft", "known_error": "In our tests on 54 crystals with direct gaps over 1.2 eV, it missed the refractive index measured below the gap by 3% on average, while Abbe numbers were about a quarter too high, and absorption near the edge was often only half the measured."}, "notes": ["If p, d or f levels of Bi form a band edge, spin–orbit coupling mixes them, which can brighten a weak or forbidden transition, though not one that parity forbids, and can shrink the spread between polarisations.", "The onsets share the error of HSE06's gap. In our tests on 56 compounds of Tl, Pb or Bi, HSE06 without spin–orbit coupling missed the measured gap by 0.5 eV on average, and was usually too wide.", "Coordinates of k are in the reciprocal axes of the conventional cell.", "The remaining notes are on the crystal's structure and ground state.", "Without spin–orbit coupling, the gap in r²SCAN+rVV10 of a compound of Pb, Bi or Po can be far wider than the real one, as it is in PbTe and Bi₂Te₃.", "With spin–orbit coupling a gap in r²SCAN+rVV10 is usually too narrow, so it needn't be nearer the real one than the gap without."], "caution": "Some of these results are doubtful; see the notes after them.", "values": {"refractive_index_at_long_wavelengths": 2.91, "electronic_permittivity": 8.47, "refractive_index_at_589_nm": 3.77, "refractive_index_at_589_nm_by_polarisation": {"along b": 3.32, "at 37° from c": 3.73, "at 52° from a": 4.21}, "birefringence_at_long_wavelengths": 0.206, "birefringence_at_589_nm": 0.894, "abbe_number": null, "onset_of_direct_absorption_at_1_per_μm_eV": 1.51, "onset_above_band_gap_eV": 0.07, "onset_of_direct_absorption_at_10_per_μm_eV": 1.92, "direct_absorption_at_589_nm_per_μm": 17, "efficiency_of_an_ideal_solar_cell_0.5_μm_thick_by_direct_absorption_percent": 29.6}, "structure": {"cell": {"a": 14.108, "b": 5.568, "c": 8.103, "beta": 104.75}, "sites": [["Ba", "2a", 0, 0, 0], ["Ba", "4i", 0.1435, 0, 0.576], ["Ba", "4i", 0.3258, 0, 0.104], ["Bi", "4i", 0.4014, 0, 0.7024], ["O", "4i", 0.1611, 0, 0.8906]], "relaxed_in": "r²SCAN+rVV10", "starting_structure": "a calculated one from the Alexandria database"}, "ground_state": {"method": "r²SCAN+rVV10", "program": "dft", "energy_above_hull_meV_per_atom": 89, "magnetic_order": "none"}, "notes_on_the_results": {"notes": ["Every transition is moved up by 0.23 eV, which makes the least direct gap 1.51 eV, as in HSE06. The band gap in HSE06 is 1.44 eV, and without phonons nothing is absorbed between the two.", "The transition across r²SCAN+rVV10's least direct gap, at the zone-boundary point k = (1, 0, 0), is weak: its Kane energy 2|p|²/m is 0.64 eV, as a mean over polarisations. The first transition at that point whose mean Kane energy is 1 eV or more lies 1.36 eV higher.", "Some polarisation reaches 1 per μm at 1.51 eV, and at 1.67 eV all of them do, a spread of 0.17 eV. The first polarisation lies at 31° from c and the last at 29° from a, 77° apart.", "Up to 9 eV, the mean ε₂, smoothed, has a peak of 12 at 2.8 eV.", "Light of 589 nm lies above the direct gap, so the index there is the real part of a complex one, which we haven't tested and which can change fast with the wavelength. The mean index doesn't rise from 656 nm to 486, where it is 3.83 and 3.50, so it has no Abbe number.", "Sunlight (AM1.5G) offers 31.4 mA/cm² above the band gap of 1.44 eV, of which a film 500 nm thick on a mirror, with no reflection at its front, absorbs 28.3 by direct transitions. With only the radiative loss of a perfect absorber with that gap, a film's efficiency would be 29.6%.", "Spin–orbit coupling, which is left out, narrows the least direct gap by 0.40 eV, and may move the onsets by as much. A solar cell's efficiency could be far from this one.", "The remaining notes are on the crystal's structure and ground state.", "Another structure of this formula, one from Alexandria in space group P4/mmm, lies 47 meV per atom below the crystal."]}, "run_times": {"this_property": ["HSE06 single point with band energies (9 atoms, 50 k-points, bands at 7 k-points): 34 s on 16 vCPUs (AMD EPYC).", "r²SCAN+rVV10 single point with independent-particle optics, 2 runs (9 atoms, 50 k-points): 33 s (1 k-point for the optics, 41 empty bands) and 11 min (78 empty bands) on 4 vCPUs (AMD EPYC).", "Together these used 55 vCPU-minutes."]}}